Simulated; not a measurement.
{"property": "core-level binding energies and their shifts (XPS)", "surface": "bare NiSi(010), in the setting Pnma, whose b is the shortest axis", "species": "RuO4 (ruthenium tetroxide), adsorbed whole. 3 of its O are each bonded to 1 Si of the surface; 1 of its O is bonded to 1 Ni of the surface; its Ru is bonded to 1 Ni of the surface.", "structure_from": "r²SCAN+rVV10 in our DFT code relaxed it, after a search with a learned potential. It's the lowest structure found in which the adsorbate stays whole, but the search also met a lower product of a reaction. In that functional it lies at -7.81 eV from the clean slab and the free adsorbate.", "series": ["Core levels after adsorption of compounds of Ru on bare NiSi(010), in the setting Pnma, whose b is the shortest axis, changing the ligands", "Core levels after adsorption of RuO4 on bare silicides and aluminides, changing the compound"], "slab": "The slab was cut from the bulk crystal, with 5 atomic layers. The lowest 2 are held at the bulk's places. Here its cell has 40 Ni, 40 Si, Ru and 4 O in all, on 1.13 nm², which makes 0.89 of the added species per nm². This five-layer slab takes a (1×2) distortion of up to 0.5 Å, which is calculated and not a measured one, and an adsorbate can change it. The clean face is metastable, as a rearranged form of a slab of 80 atoms lies about 0.1 eV lower in r²SCAN+rVV10.", "definition": "A binding energy is the energy that takes one electron out of that atom's core shell, with the other electrons relaxed and the nuclei held, as in the main line of an X-ray photoelectron spectrum (XPS). It counts from the Fermi level. For a shift from a gas, the clean face's work function is added. A shift is this line less the other, so that a positive one is a higher binding energy. Its initial-state part is the change in the depth of the shell's Kohn–Sham level without a hole, and its final-state part is the rest, which is negative where the hole is better screened. Satellites, multiplets and vibrations are left out.", "method": "Plane-wave PAW DFT in VASP 6.6.1, in r²SCAN, RPBE and PBEsol, all on that one structure, with a cutoff of 450 eV, real-space projectors, Gaussian smearing of 0.15 eV, a shifted 3×3 mesh, and the Coulomb kernel cut off across the vacuum. The PAW files are Ni, Si_GW, Ru and O. Each energy is the difference of two self-consistent total energies, with and without the hole (ΔSCF). The hole is spherical and has no spin, and the rest of the core is frozen. The runs are spin-polarised, with a free moment. The electron goes to the Fermi level. Our own classical correction, for a charge and its mirror image with the calculated dipole, takes out the repulsion of the hole's periodic images. Where a run lost the species' moment, it was started again with a moment held at first and then freed, and the lower state is used, unless that start failed or strongly magnetised the slab. Charges are Bader's, from critic2, and count the hole's own. They're only a rough guide to a shift, since a hole makes its atom's basin swell, and the border between two atoms of one element moves easily. So a species' gain of Bader electrons overstates what the hole draws from the slab, most of all where its atom is bonded to the surface. A bond here is a distance within about 0.4 Å of the sum of two covalent radii.", "scale": "The calculation gives only differences, so each functional is made to match one measured line of each element, which no shift depends on: Ru 3d5/2 at 280 eV from the Fermi level in ruthenium (as given by the X-Ray Data Booklet); O 1s at 539.9 eV in H2O gas (as given by Ozaki et al., 2016); Ni 2p3/2 at 852.8 eV from the Fermi level in NiAl (as given by Hsu et al., 1988); Si 2p3/2 at 107.1 eV in SiH4 gas (our estimate from the 107.3 eV that Ozaki et al., 2016 give for Si 2p, which we take for the doublet's centre).", "known_errors": "Our lab check was on faces of metals, clean and with atoms or small molecules. r²SCAN missed 19 measured shifts of the substrate's own top atoms by 0.07 eV on average, or 20% of their mean size (RPBE by 0.06 eV and PBEsol by 0.06 eV), and by 0.1 at most, and had the right sign in 15 of the 15 of 0.2 eV or more. It missed 34 binding energies by 0.20 eV on average, or 0.05% (RPBE by 0.26 eV and PBEsol by 0.27 eV), and by 0.7 at most. In a change of those from one species or surface to another it missed by 0.29 eV, or 23% of the changes' mean size. That met our own marks. It had no case like this one, with such a species on this sort of substrate, so these values' errors may be larger. A transition metal's own line in a compound is less sure: r²SCAN missed 6 measured shifts of Ti, Cr, Fe and Co between gases by 0.45 eV on average, or 18% (HSE06 by 0.30 eV). The scale of Ru and Ni is set in a metallic crystal, and carries over to other materials less well. On such scales r²SCAN's binding energies of gases were off from measurements by -0.1 to +0.1 eV for Sn, -1.2 to -0.3 eV for Ti, -1.1 to -0.3 eV for Cr, +0.3 to +0.4 eV for Fe and +0.2 to +0.9 eV for Co (at most 0.3%), and no other element was tested. A distance between such a line and another element's has that error too, and shifts between like compounds should be surer. On the molecules by which we chose the PAW files, r²SCAN's shifts differed on average from those of all-electron PySCF, whose whole core relaxes, by 0.34 eV for Ru (5%; 3 molecules; 0.07 eV in the final-state part alone), 0.03 eV for O (2%; 8 molecules; 0.05 eV in the final-state part alone), 0.08 eV for Ni (8%; 3 molecules; 0.23 eV in the final-state part alone) and 0.18 eV for Si (7%; 6 molecules; 0.11 eV in the final-state part alone). In tests on Al, Cu or Ru, a line moved by 0.02 eV on average and 0.07 at most with the holes twice as far apart, at the same coverage (6 holes, in PBEsol); by 0.01 eV on average and 0.02 at most with a finer k-mesh (6 holes, in PBEsol); by 0.04 eV on average and 0.14 at most with a cutoff of 600 eV and exact projectors (6 holes, in r²SCAN). At the top of a tall species the holes' distance moved one by 0.11 eV. No thicker slab of a metal was tested. No shift of a surface species from a free molecule was checked against measurements, and such a one also has the error of the face's vacuum level. The lines are for this coverage, and include the field of the species in the other cells. In three PBEsol tests outside metals, a quarter of the coverage moved a line by 0.14 to 0.37 eV, or 14 to 27% of the species' change to the vacuum level. A line also depends on its structure: bonds 0.02 Å shorter moved one molecule's Hf 4f by 0.22 eV.", "doubts_on_the_structure": ["It counts as whole, but has 2 Ru–O bonds stretched by over 18%, and so has gone part of the way to a reaction."], "substrate": {"about": "Its own lines are of a hole in a supercell of 96 atoms of the bulk crystal, at the slab's calculated lattice. The scales' crystals have lattices of their own, so even a pure metal's line can differ a little from the one that sets its scale.", "binding_energy_eV": {"Ni 2p3/2": {"r²SCAN": 853.74, "RPBE": 853.68, "PBEsol": 853.66}, "Si 2p3/2": {"r²SCAN": 99.57, "RPBE": 99.68, "PBEsol": 99.77}}, "clean_face's_work_function_eV": {"r²SCAN": 4.72, "RPBE": 4.54, "PBEsol": 4.73}, "work_function_with_the_species_in_r²SCAN_eV": 5.61}, "lines": [{"line": "Ru 3d5/2", "atom": "Ru1", "which_is": "Ru in RuO4, bonded to 4 O, and to Ni of the surface", "atoms_like_it_with_itself": 1, "bond_lengths_ang": {"O": [1.79, 1.95, 2.02, 2.08], "surface Ni": [2.76]}, "height_over_the_clean_face's_outermost_heavy_atom_ang": 1.5, "doubt": "The atom has a moment, so its measured line is split by the hole's spin, and this is only about the mean of those parts.", "binding_energy_eV": {"r²SCAN": 280.79, "RPBE": 280.7, "PBEsol": 280.68}, "shifts": [{"from": "free RuO4's Ru bonded to 4 O", "eV": {"r²SCAN": -10.14, "RPBE": -9.64, "PBEsol": -9.43}, "initial-state_part_in_r²SCAN_eV": -5.71, "final-state_part_in_r²SCAN_eV": -4.43}], "in_r²SCAN": {"bader_charge_without_and_with_the_hole_e": [1.24, 0.85], "species'_gain_of_bader_electrons_with_the_hole": 1.14, "moment_without_and_with_the_hole_muB": [0.77, 0.61], "correction_for_the_hole's_images_already_included_eV": 0.0}}, {"line": "O 1s", "atom": "O2", "which_is": "O in RuO4, bonded to Ru, and to Si of the surface", "atoms_like_it_with_itself": 3, "bond_lengths_ang": {"Ru": [2.02], "surface Si": [1.61]}, "height_over_the_clean_face's_outermost_heavy_atom_ang": 1.7, "binding_energy_eV": {"r²SCAN": 529.2, "RPBE": 529.36, "PBEsol": 529.56}, "shifts": [{"from": "free RuO4's O bonded to Ru", "eV": {"r²SCAN": -5.4, "RPBE": -5.26, "PBEsol": -5.13}, "initial-state_part_in_r²SCAN_eV": -2.87, "final-state_part_in_r²SCAN_eV": -2.53}], "in_r²SCAN": {"bader_charge_without_and_with_the_hole_e": [-1.28, -0.83], "species'_gain_of_bader_electrons_with_the_hole": 0.66, "range_of_the_like_atoms'_initial-state_shifts_from_this_one_eV": [-0.32, 0.22], "correction_for_the_hole's_images_already_included_eV": 0.0}}, {"line": "O 1s", "atom": "O3", "which_is": "O in RuO4, bonded to Ru, and to Ni of the surface", "atoms_like_it_with_itself": 1, "bond_lengths_ang": {"Ru": [1.79], "surface Ni": [1.84]}, "height_over_the_clean_face's_outermost_heavy_atom_ang": 1.8, "binding_energy_eV": {"r²SCAN": 528.99, "RPBE": 529.25, "PBEsol": 529.49}, "shifts": [{"from": "free RuO4's O bonded to Ru", "eV": {"r²SCAN": -5.61, "RPBE": -5.36, "PBEsol": -5.19}, "initial-state_part_in_r²SCAN_eV": -1.88, "final-state_part_in_r²SCAN_eV": -3.73}], "in_r²SCAN": {"bader_charge_without_and_with_the_hole_e": [-0.73, -0.6], "species'_gain_of_bader_electrons_with_the_hole": 0.91, "moment_without_and_with_the_hole_muB": [0.14, 0.1], "correction_for_the_hole's_images_already_included_eV": 0.0}}, {"line": "Ni 2p3/2", "atom": "Ni4", "which_is": "surface Ni bonded to 6 Si, and to Ru of the species", "atoms_like_it_with_itself": 1, "bond_lengths_ang": {"Si": [2.33, 2.38, 2.39, 2.44, 2.46, 2.62], "species Ru": [2.76]}, "height_over_the_clean_face's_outermost_heavy_atom_ang": -1.2, "binding_energy_eV": {"r²SCAN": 853.21, "RPBE": 853.16, "PBEsol": 853.16}, "shifts": [{"from": "the substrate's own line", "eV": {"r²SCAN": -0.53, "RPBE": -0.51, "PBEsol": -0.5}, "initial-state_part_in_r²SCAN_eV": -0.39, "final-state_part_in_r²SCAN_eV": -0.14}], "in_r²SCAN": {"bader_charge_without_and_with_the_hole_e": [-0.37, 0.0], "correction_for_the_hole's_images_already_included_eV": 0.0}}, {"line": "Si 2p3/2", "atom": "Si5", "which_is": "surface Si bonded to 4 Ni and Si, and to O of the species", "atoms_like_it_with_itself": 3, "bond_lengths_ang": {"Ni": [2.24, 2.37, 2.46, 2.58], "Si": [2.51], "species O": [1.62]}, "height_over_the_clean_face's_outermost_heavy_atom_ang": 0.2, "binding_energy_eV": {"r²SCAN": 99.56, "RPBE": 99.66, "PBEsol": 99.76}, "shifts": [{"from": "the substrate's own line", "eV": {"r²SCAN": -0.01, "RPBE": -0.01, "PBEsol": 0.0}, "initial-state_part_in_r²SCAN_eV": -0.29, "final-state_part_in_r²SCAN_eV": 0.28}], "in_r²SCAN": {"bader_charge_without_and_with_the_hole_e": [1.19, 0.56], "range_of_the_like_atoms'_initial-state_shifts_from_this_one_eV": [-0.17, 0.08], "correction_for_the_hole's_images_already_included_eV": 0.0}}, {"line": "Ni 2p3/2", "atom": "Ni6", "which_is": "surface Ni bonded to 4 Si, and to O of the species", "atoms_like_it_with_itself": 1, "bond_lengths_ang": {"Si": [2.23, 2.33, 2.35, 2.38], "species O": [1.84]}, "height_over_the_clean_face's_outermost_heavy_atom_ang": 0.1, "binding_energy_eV": {"r²SCAN": 853.22, "RPBE": 853.26, "PBEsol": 853.26}, "shifts": [{"from": "the substrate's own line", "eV": {"r²SCAN": -0.52, "RPBE": -0.42, "PBEsol": -0.4}, "initial-state_part_in_r²SCAN_eV": -0.3, "final-state_part_in_r²SCAN_eV": -0.22}], "in_r²SCAN": {"bader_charge_without_and_with_the_hole_e": [-0.2, 0.1], "correction_for_the_hole's_images_already_included_eV": 0.0}}], "agreement_of_the_functionals": {"shifts_whose_sign_they_agree_on": 5, "shifts_whose_sign_they_disagree_on": 0, "other_shifts_within_0.1_eV_of_zero_in_one_or_more": 1, "their_mean_span": "0.26 eV, or 7% of the shifts' mean size"}, "clean_face's_top_atoms'_binding_energies_in_r²SCAN_eV": ["Si bonded to 4 Ni and Si, 0.0 Å deep: 98.99", "Ni bonded to 4 Si, 0.0 Å deep: 852.90", "Si bonded to 5 Ni, 0.0 Å deep: 99.49", "Ni bonded to 5 Si, 0.1 Å deep: 852.82", "Ni bonded to 6 Si, 1.4 Å deep: 853.49", "Si bonded to 6 Ni and Si, 1.7 Å deep: 99.35", "Ni bonded to 6 Si, 2.0 Å deep: 853.55"], "structure": {"about": "In Å, with z along the outward normal. The atoms with lines are numbered, and the rest of the species and the slab's nearest atoms follow.", "cell_ang": [[10.179, 0.0, 0.0], [0.0, 11.095, 0.0], [0.0, 0.0, 19.0]], "atoms": ["Ru1 0.00 0.00 0.00", "O2 2.01 -0.11 0.20", "O3 -0.14 1.75 0.37", "Ni4 0.46 -0.55 -2.67", "Si5 -0.46 -2.34 -1.25", "Ni6 0.35 2.07 -1.37", "O -0.12 -1.93 0.28", "O -2.07 -0.08 -0.05", "Si -2.90 0.48 -1.29", "Si 2.16 0.52 -1.28", "Si 1.36 2.95 -3.15", "Ni -2.17 -3.77 -1.46", "Si -1.13 1.13 -2.91", "Si -0.35 4.30 -1.61", "Ni 0.44 -4.49 -1.63", "Si -0.39 -1.61 -4.61", "Si 1.41 -2.73 -2.87", "Ni -1.99 -1.12 -2.93", "Ni -2.14 2.81 -1.58", "Si 2.11 -0.03 -4.64", "Ni 3.04 -1.12 -2.84", "Ni 3.01 2.72 -1.64", "Ni 0.44 1.49 -4.68", "Si -1.17 -4.62 -3.20", "Si -3.57 -2.75 -2.90", "Ni -4.65 1.93 -1.49"]}, "run_times": ["the ground state of a slab in VASP, in PBEsol and then RPBE and then r²SCAN (85 atoms): 4,201 s on 16 vCPUs (AMD EPYC).", "the ground state of a slab in VASP, in r²SCAN and then RPBE and then PBEsol (85 atoms): 2,287 s on 16 vCPUs (AMD EPYC).", "a core hole of a slab in VASP, in PBEsol and then RPBE and then r²SCAN, 6 runs (85 atoms): 2,856 to 4,831 s each on 16 vCPUs (AMD EPYC, Intel Xeon).", "a core hole of a slab in VASP, in r²SCAN and then RPBE and then PBEsol, 4 runs (85 atoms): 5,146 to 8,057 s each on 16 vCPUs (AMD EPYC)."]}